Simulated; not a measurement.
{"formula": "OsTe2", "space_group": "Pnnm", "property": "Seebeck coefficient against doping and temperature", "of": {"carriers": "electrons"}, "method": {"name": "Boltzmann equation at a constant relaxation time, on r²SCAN's bands with spin–orbit coupling", "program": "The DFT code and BoltzTraP2 26.3.1", "known_error": "In our tests on 18 doped crystals with gaps under 1 eV in r²SCAN, it missed 76 measured coefficients by 24 μV/K in the median, and nine in ten by under 100."}, "notes": ["BoltzTraP2 interpolated the bands from 343 k-points that symmetry leaves distinct, and misses further points near the edges by about 2 meV.", "Each mass is that of one parabolic band with as many electrons and the same conductivity or Seebeck coefficient. Those are of the electrons alone, and count the undoped crystal's own among them.", "The values without an axis are for grains of all orientations side by side.", "While one sign of carrier conducts, the coefficient depends on how the relaxation time changes with energy, and not on its length. The second set of values has scattering in proportion to the density of states, which in doped crystals missed measurements by more, nearly always falling short, and sometimes had the wrong sign.", "Doping only moves the Fermi level in the static crystal's bands, which is crude at 10²¹ per cm³. Phonon drag and polarons are left out, and whether the crystal can be so doped or so heated isn't calculated."], "caution": "Some of these results are doubtful; see the notes after them.", "structure": {"cell": {"a": 5.32, "b": 6.436, "c": 4.072}, "sites": [["Os", "2a", 0, 0, 0], ["Te", "4g", 0.2224, 0.367, 0]], "relaxed_in": "r²SCAN", "starting_structure": "a calculated one from the Materials Cloud three-dimensional crystals database, as copied in the data set Massive Atomic Diversity"}, "values": {"net_doping_per_cm3": [1e+18, 1e+19, 1e+20, 1e+21], "seebeck_coefficient_microvolt_per_K": {"300 K": [-447, -254, -97, -58], "600 K": [-547, -355, -178, -106], "900 K": [-253, -424, -260, -146]}, "seebeck_coefficient_with_scattering_by_density_of_states_microvolt_per_K": {"300 K": [-389, -199, -53, 48], "600 K": [-478, -285, -108, 23], "900 K": [-300, -335, -157, -10]}, "seebeck_coefficient_by_axis_microvolt_per_K": {"a": {"300 K": [-448, -256, -100, -52], "600 K": [-548, -357, -179, -102], "900 K": [-252, -423, -257, -142]}, "b": {"300 K": [-438, -244, -83, -91], "600 K": [-535, -344, -172, -143], "900 K": [-199, -430, -276, -181]}, "c": {"300 K": [-451, -258, -102, -46], "600 K": [-553, -360, -181, -89], "900 K": [-287, -422, -252, -126]}}, "conductivity_over_relaxation_time_1e18_per_ohm_m_s": {"300 K": [0.062, 0.61, 5.5, 35], "600 K": [0.054, 0.54, 5.0, 33], "900 K": [0.12, 0.45, 4.1, 30]}, "conductivity_over_relaxation_time_by_axis_1e18_per_ohm_m_s": {"a": {"300 K": [0.072, 0.71, 6.6, 40], "600 K": [0.064, 0.63, 5.9, 38], "900 K": [0.14, 0.54, 4.9, 35]}, "b": {"300 K": [0.046, 0.45, 3.7, 22], "600 K": [0.037, 0.36, 3.1, 23], "900 K": [0.085, 0.3, 2.7, 22]}, "c": {"300 K": [0.068, 0.68, 6.4, 42], "600 K": [0.062, 0.62, 5.9, 38], "900 K": [0.13, 0.52, 4.8, 33]}}, "undoped_seebeck_coefficient_microvolt_per_K": {"600 K": -98, "900 K": -93}, "undoped_seebeck_coefficient_with_scattering_by_density_of_states_microvolt_per_K": {"600 K": -220, "900 K": -205}, "undoped_seebeck_coefficient_by_axis_microvolt_per_K": {"a": {"600 K": -43, "900 K": -95}, "b": {"600 K": -45, "900 K": -22}, "c": {"600 K": -200, "900 K": -138}}, "undoped_conductivity_over_relaxation_time_1e18_per_ohm_m_s": {"600 K": 0.0053, "900 K": 0.11}, "undoped_conductivity_over_relaxation_time_by_axis_1e18_per_ohm_m_s": {"a": {"600 K": 0.0067, "900 K": 0.13}, "b": {"600 K": 0.0037, "900 K": 0.078}, "c": {"600 K": 0.0055, "900 K": 0.12}}, "undoped_carriers_of_each_sign_per_cm3": {"600 K": 5.6e+16, "900 K": 1.4e+18}, "fermi_level_above_the_conduction_band_bottom_eV": {"300 K": [-0.07, 0.0, 0.1, 0.34], "600 K": [-0.2, -0.08, 0.07, 0.3], "900 K": [-0.31, -0.18, 0.01, 0.26]}, "conductivity_mass_in_electron_masses": {"300 K": [0.46, 0.46, 0.51, 0.81], "600 K": [0.52, 0.52, 0.57, 0.86], "900 K": [0.64, 0.64, 0.68, 0.94]}, "seebeck_mass_in_electron_masses": {"300 K": [0.7, 0.7, 0.75, 2.0], "600 K": [0.78, 0.79, 0.85, 1.9], "900 K": [1.0, 1.0, 1.1, 2.0]}, "highest_power_factor_over_relaxation_time_1e10_W_per_m_K2_s": {"300 K": 12, "600 K": 37, "900 K": 64}, "doping_at_that_power_factor_per_cm3": {"300 K": 1e+21, "600 K": 1e+21, "900 K": 1e+21}, "seebeck_coefficient_at_that_power_factor_microvolt_per_K": {"300 K": -58, "600 K": -106, "900 K": -146}, "with_a_coefficient_of_at_least_100_microvolt_per_K": {"highest_power_factor_over_relaxation_time_1e10_W_per_m_K2_s": {"300 K": 5.4}, "doping_at_that_power_factor_per_cm3": {"300 K": 6e+19}, "seebeck_coefficient_at_that_power_factor_microvolt_per_K": {"300 K": -129}}, "gap_of_these_bands_eV": 0.72}, "ground_state": {"method": "r²SCAN", "program": "dft", "energy_above_hull_meV_per_atom": 0, "magnetic_order": "none"}, "notes_on_the_results": {"notes": ["The undoped crystal's own electrons and holes change the coefficient by 10 μV/K or more up to 10¹⁹ per cm³ at 900 K, and the second set's often at heavier doping and lower temperature too. Those values hang on the gap, and on giving electrons and holes the same relaxation time. r²SCAN usually makes a gap too narrow. HSE06 gives these bands a gap of 1.07 eV.", "The bands have a gap of 0.72 eV, against a gap of 0.75 eV without spin–orbit coupling.", "Within 0.3 eV of their bottom, the conduction bands have minima at a point near k = (0, 0.25, 0) (2 valleys) and at the zone-boundary point k = (0, 0.5, 0.5) (one valley, 0.27 eV higher). Here k is in the reciprocal axes of the conventional cell. Valleys with a barrier of under 15 meV between them count as one.", "The undoped values hang on the gap, and the coefficient above all on the assumption that electrons and holes have the same relaxation time. At 600 K they hold only for a perfect crystal, since a real one's defects can outnumber so few carriers. At 300 K the gap is too wide for the sums to give them.", "The highest power factor is sought among the dopings of 10¹⁷ to 10²¹ per cm³ that give the coefficient the carriers' own sign, and leave the Fermi level within 0.5 eV of the gap. At 300, 600 and 900 K it is still rising at one of those limits. At 300 K its coefficient is under 100 μV/K in size, so the carriers' own conduction of heat would leave a poor thermoelectric.", "The remaining notes are on the crystal's structure and ground state.", "Without spin–orbit coupling, a narrow gap in r²SCAN of a compound of Sb, Te, Hg or Tl can be too wide as well as too narrow."]}, "run_times": {"this_property": ["r²SCAN+SOC single point with band energies, 3 runs (6 atoms, 120 k-points): from 10 s (bands at 60 k-points) to 24 s (bands at 180 k-points) on 16 vCPUs (AMD EPYC), summing to 54 s.", "BoltzTraP2, band interpolation and Boltzmann transport (6 atoms, 7 bands, 343 irreducible k-points): 6 s on 4 vCPUs (AMD EPYC).", "BoltzTraP2, band interpolation and search for valleys (6 atoms, 7 bands, 343 irreducible k-points): 4 s on 4 vCPUs (AMD EPYC).", "Together these used 15 vCPU-minutes."]}}